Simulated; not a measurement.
{"formula": "AgBiTe2", "space_group": "R-3m", "property": "Seebeck coefficient against doping and temperature", "of": {"carriers": "electrons"}, "method": {"name": "Boltzmann equation at a constant relaxation time, on r²SCAN's bands with spin–orbit coupling and without rVV10", "program": "The DFT code and BoltzTraP2 26.3.1", "known_error": "In our tests on six undoped semimetals at 300 K, it had the wrong sign in four, and missed the measured coefficients by 9 to 177 μV/K. In later tests with the DFT code on ScAs and WSi₂, whose bands overlap by over 1 eV, it had the right signs, and missed their small coefficients by up to 7 μV/K. In our tests on 18 doped crystals with gaps under 1 eV in r²SCAN, it missed 76 measured coefficients by 24 μV/K in the median, and nine in ten by under 100."}, "notes": ["BoltzTraP2 interpolated the bands from 773 k-points that symmetry leaves distinct, and misses further points near the edges by about 2 meV.", "Each mass is that of one parabolic band with as many electrons and the same conductivity or Seebeck coefficient. Those are of the electrons alone, and count the undoped crystal's own among them.", "The values without an axis are for grains of all orientations side by side.", "While one sign of carrier conducts, the coefficient depends on how the relaxation time changes with energy, and not on its length. The second set of values has scattering in proportion to the density of states, which in doped crystals missed measurements by more, nearly always falling short, and sometimes had the wrong sign. Among undoped semimetals it had the measured sign in CoSi, NbP, NbAs, TaAs and ScAs, but on r²SCAN's bands not in Fe₂VAl.", "Doping only moves the Fermi level in the static crystal's bands, which is crude at 10²¹ per cm³. Phonon drag and polarons are left out, and whether the crystal can be so doped or so heated isn't calculated.", "The remaining notes are on the crystal's structure and ground state.", "r²SCAN+rVV10 puts Cu's and Ag's filled d levels too high, so such a compound's gap is typically 0.6 to 1.1 eV too narrow, and can close."], "caution": "Some of these results are doubtful; see the notes after them.", "structure": {"cell": {"a": 4.382, "c": 20.952}, "sites": [["Ag", "3a", 0, 0, 0], ["Bi", "3b", 0, 0, 0.5], ["Te", "6c", 0, 0, 0.2559]], "relaxed_in": "r²SCAN+rVV10", "starting_structure": "a calculated one from the Materials Project"}, "values": {"net_doping_per_cm3": [1e+18, 1e+19, 1e+20, 1e+21], "seebeck_coefficient_microvolt_per_K": {"300 K": [17, -7, -98, -38], "600 K": [22, 13, -63, -72], "900 K": [17, 12, -29, -96]}, "seebeck_coefficient_with_scattering_by_density_of_states_microvolt_per_K": {"300 K": [-38, -47, -66, 2], "600 K": [-48, -50, -66, -16], "900 K": [-40, -41, -51, -33]}, "seebeck_coefficient_by_axis_microvolt_per_K": {"a": {"300 K": [25, 1, -98, -39], "600 K": [32, 23, -58, -73], "900 K": [26, 22, -21, -97]}, "c": {"300 K": [2, -21, -99, -36], "600 K": [5, -4, -73, -70], "900 K": [0, -4, -43, -95]}}, "conductivity_over_relaxation_time_1e18_per_ohm_m_s": {"300 K": [8.1, 8.1, 16, 120], "600 K": [22, 22, 24, 110], "900 K": [40, 40, 41, 110]}, "conductivity_over_relaxation_time_by_axis_1e18_per_ohm_m_s": {"a": {"300 K": [7.7, 7.8, 14, 110], "600 K": [21, 21, 23, 110], "900 K": [39, 39, 39, 100]}, "c": {"300 K": [8.7, 8.9, 18, 130], "600 K": [23, 23, 27, 120], "900 K": [42, 42, 44, 120]}}, "undoped_seebeck_coefficient_microvolt_per_K": {"300 K": 20, "600 K": 23, "900 K": 17}, "undoped_seebeck_coefficient_with_scattering_by_density_of_states_microvolt_per_K": {"300 K": -37, "600 K": -47, "900 K": -40}, "undoped_seebeck_coefficient_by_axis_microvolt_per_K": {"a": {"300 K": 28, "600 K": 33, "900 K": 26}, "c": {"300 K": 5, "600 K": 6, "900 K": 0}}, "undoped_conductivity_over_relaxation_time_1e18_per_ohm_m_s": {"300 K": 8.1, "600 K": 22, "900 K": 40}, "undoped_conductivity_over_relaxation_time_by_axis_1e18_per_ohm_m_s": {"a": {"300 K": 7.8, "600 K": 21, "900 K": 39}, "c": {"300 K": 8.7, "600 K": 23, "900 K": 42}}, "undoped_carriers_of_each_sign_per_cm3": {"300 K": 2.8e+19, "600 K": 8.2e+19, "900 K": 1.7e+20}, "fermi_level_above_the_conduction_band_bottom_eV": {"300 K": [0.02, 0.02, 0.08, 0.32], "600 K": [0.03, 0.04, 0.07, 0.31], "900 K": [0.05, 0.05, 0.08, 0.29]}, "conductivity_mass_in_electron_masses": {"300 K": [0.19, 0.19, 0.19, 0.24], "600 K": [0.2, 0.2, 0.2, 0.25], "900 K": [0.22, 0.22, 0.22, 0.26]}, "seebeck_mass_in_electron_masses": {"300 K": [0.92, 0.92, 0.93, 1.3], "600 K": [0.97, 0.97, 0.99, 1.2], "900 K": [1.1, 1.1, 1.1, 1.2]}, "highest_power_factor_over_relaxation_time_1e10_W_per_m_K2_s": {"300 K": 18, "600 K": 58, "900 K": 100}, "doping_at_that_power_factor_per_cm3": {"300 K": 2e+20, "600 K": 9e+20, "900 K": 1e+21}, "seebeck_coefficient_at_that_power_factor_microvolt_per_K": {"300 K": -81, "600 K": -74, "900 K": -96}, "with_a_coefficient_of_at_least_100_microvolt_per_K": {"highest_power_factor_over_relaxation_time_1e10_W_per_m_K2_s": {"600 K": 50, "900 K": 98}, "doping_at_that_power_factor_per_cm3": {"600 K": 4e+20, "900 K": 9e+20}, "seebeck_coefficient_at_that_power_factor_microvolt_per_K": {"600 K": -100, "900 K": -101}}, "overlap_of_these_bands_eV": 0.03}, "ground_state": {"method": "r²SCAN+rVV10", "program": "dft", "energy_above_hull_meV_per_atom": 13, "magnetic_order": "none"}, "notes_on_the_results": {"notes": ["The undoped crystal's own electrons and holes change the coefficient by 10 μV/K or more up to 10²⁰ per cm³ at 300 K, up to 10²⁰ at 600 K and up to 10²⁰ at 900 K, and the second set's often at heavier doping and lower temperature too. Those values, of which some even have their sign reversed, hang on the overlap, and on giving electrons and holes the same relaxation time. r²SCAN can close a real gap. HSE06 gives these bands a gap of 0.15 eV.", "The bands have an overlap of 0.03 eV, against a gap of 0.06 eV without spin–orbit coupling. A narrow gap or an overlap can change much with the method, and these results with it.", "Within 0.3 eV of their bottom, the conduction bands have minima at the zone-boundary point k = (0.5, 0, 0.5) (3 valleys), at a point near k = (0.23, 0.23, 1.5) (6 valleys), at Γ (one valley, 0.08 eV higher), at the zone-boundary point k = (0, 0, 1.5) (one valley, 0.28 eV higher) and further off at other points. Here k is in the reciprocal axes of the conventional cell. Valleys with a barrier of under 15 meV between them count as one.", "If the real crystal has a gap, even HSE06 may leave it too narrow or closed, since the structure was relaxed without one, which can move the bonds that set it.", "The undoped values hang on the overlap, and the coefficient above all on the assumption that electrons and holes have the same relaxation time. At 300, 600 and 900 K the two sets disagree even in its sign, so the bands alone don't settle it.", "The highest power factor is sought among the dopings of 10¹⁷ to 10²¹ per cm³ that give the coefficient the carriers' own sign, and leave the Fermi level within 0.5 eV of the overlap. At 900 K it is still rising at one of those limits. At 300, 600 and 900 K its coefficient is under 100 μV/K in size, so the carriers' own conduction of heat would leave a poor thermoelectric.", "The remaining notes are on the crystal's structure and ground state.", "Learned potentials relaxed some other structures of this formula and put them higher, and DFT didn't calculate them, so one may still be lower."]}, "run_times": {"this_property": ["r²SCAN single point, 3 runs (4 atoms): from 5 s (108 k-points) to 11 s (2,048 k-points) on 4 vCPUs, summing to 22 s.", "r²SCAN single point with band energies, 3 runs (4 atoms, 392 k-points): from 5 s (bands at 39 k-points) to 26 s (bands at 213 k-points) on 4 vCPUs, summing to 37 s.", "r²SCAN+SOC single point with band energies, 4 runs (4 atoms, 500 k-points): from 9 s (bands at 48 k-points) to 21 s (bands at 257 k-points) on 16 vCPUs (AMD EPYC), summing to 66 s.", "BoltzTraP2, band interpolation and Boltzmann transport (4 atoms, 4 bands, 773 irreducible k-points): 38 s on 4 vCPUs (AMD EPYC).", "BoltzTraP2, band interpolation and search for valleys (4 atoms, 4 bands, 773 irreducible k-points): 34 s on 4 vCPUs (AMD EPYC).", "Together these used 26 vCPU-minutes."]}}